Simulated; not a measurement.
{"formula": "CuSeO4", "space_group": "P2_1/m", "property": "band gap and magnetic moments under pressure", "method": {"name": "r²SCAN, from cells of slightly less and more volume with the shape and atoms relaxed, at 0 K", "program": "dft", "known_error": "In our tests of r²SCAN on nine mostly stiff crystals without moments, the gap's dE/d ln V was on average 1.0 eV from the measured one and its dE/dP 7 meV per GPa, though a soft crystal's error per GPa can be many times that, and those tests say nothing of a magnet's slopes."}, "notes": ["The remaining notes are on the crystal's structure and ground state.", "r²SCAN binds monovalent Cu in oxides too weakly against divalent Cu and the metal, by about 0.1 eV for each Cu atom in our test against measurement. So it makes Cu₂O unstable against CuO and Cu, though the real one is stable.", "r²SCAN can choose the wrong magnetic order, or give one to a crystal that really has none."], "caution": "The crystal's structure or ground state is in some doubt; see the notes after the results.", "structure": {"cell": {"a": 4.706, "b": 6.535, "c": 5.088, "beta": 110.8}, "sites": [["Cu", "2a", 0, 0, 0], ["Se", "2e", 0.3611, 0.25, 0.6696], ["O", "2e", 0.2841, 0.25, 0.331], ["O", "2e", 0.7467, 0.25, 0.8303], ["O", "4f", 0.2374, 0.0383, 0.7662]], "relaxed_in": "r²SCAN", "starting_structure": "a calculated one from the Materials Project"}, "values": {"gap_slope_with_pressure_meV_per_GPa": -56.4, "gap_slope_with_log_volume_eV": 3.06, "least_direct_gap_slope_with_log_volume_eV": 3.41, "log_moment_slope_with_log_volume": -0.03, "hydrostatic_bulk_modulus_GPa": 54.3}, "ground_state": {"method": "r²SCAN", "program": "dft", "energy_above_hull_meV_per_atom": 13, "band_gap_eV": 1.18, "magnetic_order": "antiferromagnetic"}, "notes_on_the_results": {"notes": ["With 2% less and more volume (steps of 0.02 in ln V), and the shape and atoms relaxed, in the same magnetic order, the pressure changes by +1.16 and −1.01 GPa, which is a bulk modulus of 54.3 GPa. Each 1% of volume changes a by 0.07%, b by 0.48% and c by 0.54%, and the angles too.", "The r²SCAN gap changes by −62 meV when squeezed and by +60 meV when stretched, so dE/d ln V is 3.06 eV and dE/dP is −56.4 meV per GPa.", "The least direct gap changes by −69 meV when squeezed and by +68 meV when stretched, so its dE/d ln V is 3.41 eV and its dE/dP is −62.8 meV per GPa.", "The integral of the spin density's size, which is 0.16 μB per atom, changes by +0.06% when squeezed and by −0.07% when stretched, so d ln m/d ln V is −0.03.", "The remaining notes are on the crystal's structure and ground state.", "The crystal's relaxation began in space group Cmcm with 12 atoms in the primitive cell, and didn't keep that symmetry.", "The crystal lies 13 meV per atom above another structure of this formula, one from the Materials Project in space group Pnma.", "Without a U, the gap in r²SCAN of a compound with moments on an open d shell can be several times too narrow."]}, "run_times": {"this_property": ["r²SCAN relaxation in a fixed cell, 7 runs (24 atoms, 126 k-points, spin-polarised): from 22 s (2 steps) to 46 s (5 steps) on 16 vCPUs (AMD EPYC), summing to 4.0 min.", "r²SCAN single point with band energies, 3 runs (24 atoms, 126 k-points, bands at 59 k-points, spin-polarised): 26 to 30 s each on 16 vCPUs (AMD EPYC), summing to 83 s.", "Together these used 86 vCPU-minutes."]}}